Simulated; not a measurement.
{"film": "amorphous In–Zn oxide (In:Zn = 2:1)", "defect": "an oxygen vacancy", "series": "Oxygen vacancies in amorphous In–Zn oxide (In:Zn = 2:1), from site to site", "method": "Plane-wave PAW DFT in our DFT code, at the one k-point (¼, ¼, ¼) and at the film's own fixed lattice. r²SCAN found the structures, with the middle of a smooth cutoff at 330 eV in the searches and then at 540 eV. HSE06, DD-PBE0 and HISS are single points at those structures, at 510 eV. DD-PBE0 has 1/ε∞ = 0.246 of exact exchange, by the film's calculated ε∞, and HISS is a double range-separated hybrid. An even number of electrons was relaxed without spin, and then tested for a lower magnetic state in r²SCAN, but in the hybrids only at saddles with a narrow gap. \"HSE06, relaxed\" is no single point, but has each structure converged again in HSE06. At each charge DFT relaxed starting structures about the site, and for a full shell that stayed there a learned potential proposed more. The lowest form at the site was taken, which needn't be the lowest in the cell. Where hops were searched, it then settled, step by step, into any lower minimum that it reaches with its electrons kept, either over less than 0.2 eV or, if that minimum is no hop away, by a way no higher than its lowest hop. Values are for the settled form unless they say otherwise. A vacancy lies at that O site of the perfect film which is left over when all O are matched to those by the least movement, so it can move while trapped electrons stay on some of the same metals. An ionised one often settles at another site, and its main level then includes that move. Annealing, which wasn't done, would let an ionised one find lower sites and the glass close up further about it, and so raise its levels. A formation energy has the Fermi level at the conduction edge, counts O from ½O₂ and H from ½H₂ at rest, and has Kumagai and Oba's correction for a charge's images. A level (q/q′) is the Fermi level at which those charges tie. Levels are counted from the same method's conduction edge in the perfect cell, with its atoms at rest, so a negative one is in the gap and a positive one in the band. That edge is at Γ, from a 2×2×2 mesh. Electrons that spread over more than a quarter of the atoms are the band's, and give no value. Atoms' shares and charges, lengths and harmonic wavenumbers are r²SCAN's. A free energy adds the ideal gas and three modes for each atom that comes or goes, and no other change in the film's vibrations or edges. To see whether the glass itself had relaxed, each full shell's form was undone, with any missing O put back in the best of up to 25 holes. A form one hop away wasn't, and may include such a gain. It's the end of one of the lowest few hops, and others may end lower. In, Ga and Zn count as bonded to O within 2.65, 2.35 and 2.5 Å, and to H within 2.45, 2.2 and 2.25. A bond to O is broken or made if it passes that by 0.15 Å on both sides. Coordinates are in Å from the O, the vacant site, the H or the middle of two H.", "film's_making": "The film is modelled by 8 cubic, periodic and stoichiometric cells of 168 atoms, with no surface and no hydrogen of their own. A learned potential cooled each from a melt, at 30 K/ps from 1,900 to 700 K, at no pressure. Most compositions were cooled more slowly, but those like this one then tend to crystallise. r²SCAN relaxed the cells to zero pressure, though a cube keeps a shear stress of about 1 GPa, and aged them: it put a vacancy (neutral, and +2) or a proton at each O, or a hydride beside each metal atom, relaxed, undid that and relaxed again, and kept any form that was over 0.04 eV lower with no O–O or metal–metal bond. A wider search can still find lower ones. A sputtered or ALD film isn't made so, and its structure may differ.", "known_errors": "At 34 sites r²SCAN's search was repeated with twice the effort and another seed. Of their 60 forms, 49 kept their energy within 0.05 eV. Seven came out lower, by up to 0.4 eV (about 30% of r²SCAN's gap), and four higher, by up to 0.75. Forms in five compositions were relaxed again in cells eight times as large, in r²SCAN at the lower cutoff and with no new search. Some bare vacancies then gave their electrons to the band, and fell by 0.4 to 1.5 eV (30% of r²SCAN's gap or more), so the small cell can hold forms that a film wouldn't. They were all three neutral ones whose filled level lay within 0.3 eV of the conduction edge, three of 13 from there to 0.7, and seven of nine at +1 within 0.6, but none of 13 deeper forms. With electrons kept at the defect, 39 levels moved by 0.05 eV (root mean square; 4% of that gap), and 81 formation energies by 0.06, but 20 others, in which more than five atoms move over 0.5 Å, by 0.18 (15%). At the same structures, 16 r²SCAN levels differed in VASP by 0.04 eV, and 40 formation energies by 0.07 (root mean squares; 3 and 5% of the gap). From each method's conduction edge, 29 levels lay on average 0.57 eV higher in r²SCAN than in the RPA with G₀W₀'s edge, and 0.40 higher in HSE06 (19 and 14% of G₀W₀'s gap). DD-PBE0's and HISS's differed from the RPA's by 2 and 5% of it (root mean squares), though their gaps are 17% wider. Where the ionised vacancy barely stays at its site, how far it settles depends on the search. ", "lab_check": "We found no measured thermodynamic level or formation energy of this defect in an amorphous film, so those and their trends with composition are unchecked. In crystalline ZnO, each method makes the vacancy deep, with no stable +1 charge, as is observed. Its filled level's depth there was 32% (1.0 eV) less than its absorption peak's energy in HSE06, which misses our bar of 0.8 eV, and 9 to 11% less in DD-PBE0 and HISS. With no bar set, 53 neutral vacancies' filled levels in amorphous InGaZnO₄ were compared with the mean optical depths of states in two sorts of transistor, which were put down to vacancies only by comparison with DFT. On average HSE06's were 17 and 31% too shallow, DD-PBE0's 36 and 13% too deep, and HISS's within 15%. HSE06's gap of amorphous InGaZnO₄ is 21% under measured ones, and DD-PBE0's and HISS's are 8 to 9% over.", "cell": {"atoms": "In48 Zn24 O96", "side_Å": 12.98, "film's_density_g/cm³": 6.48}, "site": "cell 5, site 156 (In4), an O that was chosen at random, apart from its cell's others", "that_O_in_the_perfect_film": {"its_metals_(and_how_many_O_each_has)": "In at 2.07 Å (5 O), In at 2.15 Å (6 O), In at 2.23 Å (6 O), In at 2.52 Å (6 O)", "Bader_charge_e": -1.29, "electron's_potential_energy_over_the_mean_at_O_eV": -0.0, "atoms_within_3.5_Å_xyz": "O 0.00 0.00 0.00; In -1.38 1.45 -0.52; In 0.75 -1.74 -1.01; In 1.79 0.52 1.22; In -0.54 -1.25 2.12; O -0.44 -2.62 0.59; O 0.11 0.72 2.67; O 2.60 -0.99 -0.09; O 1.27 2.62 0.83; O -0.50 -1.99 -2.72; O -3.33 0.71 0.24; O -0.30 2.97 -1.68; O -1.83 2.80 0.97"}, "cell's_gap_eV": {"r²SCAN": 0.92, "HSE06": 1.98, "DD-PBE0": 2.63, "HISS": 2.87, "HSE06, relaxed": 2.05}, "calculated_static_permittivity_in_the_correction": 14.2, "charges": [{"charge": "+2", "starting_structures": "28, of which 6 went to another place or bonding", "has_settled_at_another_O_site": {"its_metals_(and_how_many_O_each_has)": "In at 2.03 Å (5 O), In at 2.15 Å (6 O), In at 2.18 Å (6 O)", "Bader_charge_e": -1.28, "electron's_potential_energy_over_the_mean_at_O_eV": 0.19}, "from_the_chosen_site_Å": 6.26, "film's_change": {"furthest_move": "O by 2.22 Å", "move_over_0.5_Å": "6 O and 1 Zn", "bonds_broken": "6 In–O and 1 Zn–O", "bonds_made": "4 In–O"}, "atoms_within_3.5_Å_xyz": "O 1.45 -0.12 -1.22; In 1.72 0.36 0.83; O 0.57 -1.57 1.17; In 0.48 -2.01 -0.84; O -1.84 0.59 -1.17; In -2.30 -0.03 0.91; O -1.87 -2.06 -0.14; O 0.71 1.36 2.40; In -0.29 0.60 -2.88; O -0.45 -1.56 -2.62; In -1.40 2.80 -0.64; O -1.64 -0.75 2.68; O -2.12 2.08 1.28; Zn -2.45 -1.42 -1.92", "formation_energy_eV": {"r²SCAN": 2.23, "HSE06": 2.29, "DD-PBE0": 2.88, "HISS": 3.31, "HSE06, relaxed": 2.34}, "of_which_the_images'_correction_in_r²SCAN_eV": 0.29, "a_lower_form_one_hop_away": {"hop": "the vacancy moves", "barrier_in_r²SCAN_eV": 0.45, "formation_energy_eV": {"r²SCAN": 2.1, "HSE06": 2.16, "DD-PBE0": 2.75, "HISS": 3.14, "HSE06, relaxed": 2.24}}, "formation_energy_at_the_chosen_site,_before_it_settles_eV": {"r²SCAN": 2.88, "HSE06": 2.97, "DD-PBE0": 3.56, "HISS": 4.07, "HSE06, relaxed": 3.0}}, {"charge": "+1", "starting_structures": "5, of which 1 gave electrons to the conduction band", "trapped_electrons": {"of_the_highest_filled_level": "In with 4 O has 33% (and gains 0.48 e), In with 5 O has 5% (and gains 0.09 e)", "closest_of_those_metals": "In–In at 3.93 Å, against 3.87 in the perfect film"}, "film's_change": {"furthest_move": "O by 0.88 Å", "move_over_0.5_Å": "1 O and 1 In", "bonds_broken": "2 In–O", "bonds_made": "1 In–O"}, "trapped_electrons'_Kohn–Sham_level_eV": {"r²SCAN": -0.35, "HSE06": -0.8, "DD-PBE0": -1.41, "HISS": -1.34}, "formation_energy_eV": {"r²SCAN": 3.14, "HSE06": 3.14, "DD-PBE0": 3.44, "HISS": 3.85}, "of_which_the_images'_correction_in_r²SCAN_eV": 0.11}, {"charge": "0", "starting_structures": "31, of which 3 gave electrons to the conduction band", "trapped_electrons": {"of_the_highest_filled_level": "In with 4 O has 17% (and gains 0.56 e), In with 3 O has 15% (and gains 0.62 e)", "closest_of_those_metals": "In–In at 2.84 Å, against 3.87 in the perfect film"}, "film's_change": {"furthest_move": "O by 0.92 Å", "move_over_0.5_Å": "2 O and 2 In", "bonds_broken": "4 In–O", "bonds_made": "3 In–O"}, "atoms_within_3.5_Å_xyz": "In 0.16 -1.05 -0.95; In -1.30 1.35 -0.56; O 2.08 -0.98 -0.10; In 1.83 0.43 1.43; O -0.50 -2.44 0.54; O 0.03 0.51 2.57; In -0.70 -1.45 2.32; O 1.25 2.48 0.86; O -0.49 -1.91 -2.75; O -3.34 0.72 0.24; O -1.81 2.80 0.85; O -0.28 2.99 -1.71", "trapped_electrons'_Kohn–Sham_level_eV": {"r²SCAN": -0.83, "HSE06": -1.47, "DD-PBE0": -2.1, "HISS": -2.1, "HSE06, relaxed": -1.48}, "formation_energy_eV": {"r²SCAN": 2.98, "HSE06": 2.7, "DD-PBE0": 2.71, "HISS": 2.99, "HSE06, relaxed": 2.7}}], "level_(+2/0)_from_the_conduction_edge_eV": {"r²SCAN": 0.37, "HSE06": 0.21, "DD-PBE0": -0.08, "HISS": -0.16, "HSE06, relaxed": 0.18}, "that_level_with_the_lower_forms_one_hop_away_eV": {"r²SCAN": 0.44, "HSE06": 0.27, "DD-PBE0": -0.02, "HISS": -0.08, "HSE06, relaxed": 0.23}, "stable_charge_at_the_conduction_edge,_before_any_hop": {"r²SCAN": "+2", "HSE06": "+2", "DD-PBE0": "0", "HISS": "0", "HSE06, relaxed": "+2"}, "those_methods_agree_on_it": false, "levels_with_every_charge_at_the_chosen_site_eV": {"(+2/0)": {"r²SCAN": 0.05, "HSE06": -0.13, "DD-PBE0": -0.43, "HISS": -0.54, "HSE06, relaxed": -0.15}, "(+2/+1)": {"r²SCAN": 0.25, "HSE06": 0.16, "DD-PBE0": -0.12, "HISS": -0.22}, "(+1/0)": {"r²SCAN": -0.16, "HSE06": -0.43, "DD-PBE0": -0.73, "HISS": -0.85}}, "correlation_energy_U_there,_the_second_electron's_level_less_the_first's_eV": {"r²SCAN": -0.41, "HSE06": -0.6, "DD-PBE0": -0.6, "HISS": -0.63}, "notes": ["At charge +1, in r²SCAN, the highest filled level lies over the conduction edge or within 0.6 eV of it, so in a larger cell the band may take its electrons.", "At charge +1, relaxing in HSE06 led to another structure, with a move of 0.5 Å, so that has no value."], "note_on_the_runs": "A run of rough relaxations has up to four, with the time of all and the steps of the longest.", "run_times": ["rough r²SCAN relaxations of a search, in our DFT code, 28 runs (167 to 168 atoms): 60 to 958 s each on 4 vCPUs (AMD EPYC, Intel Xeon).", "relaxations with a learned potential, and not DFT, 2 runs (167 atoms): 6 to 7 s each on one shared H100.", "rough r²SCAN relaxations of a search, in our DFT code, 21 runs (167 to 168 atoms): 52 to 779 s each on 8 vCPUs (AMD EPYC, Intel Xeon).", "r²SCAN relaxation and single point, in our DFT code, 7 runs (167 to 168 atoms): 156 to 501 s each on 8 vCPUs (AMD EPYC, Intel Xeon).", "single points in HSE06, DD-PBE0, HISS, with the search for lower states, in our DFT code (167 atoms): 48 s on one H100.", "HSE06 relaxation and single point, in our DFT code (167 atoms): 22 s on one H100.", "single points in HSE06, DD-PBE0, HISS, with the search for lower states, in our DFT code, 4 runs (167 to 168 atoms): 37 to 77 s each on one H200.", "HSE06 relaxation and single point, in our DFT code, 4 runs (167 to 168 atoms): 25 to 39 s each on one H200.", "the molecule O₂ in each method, in our DFT code (2 atoms): 246 s on 8 vCPUs (AMD EPYC).", "r²SCAN force constants by finite differences, in our DFT code (168 atoms): 163 s on 8 vCPUs (AMD EPYC).", "single points in r²SCAN, HSE06, DD-PBE0, HISS, with the search for lower states, in our DFT code (168 atoms): 121 s on one H200.", "single points in HSE06, with the search for lower states, in our DFT code (168 atoms): 36 s on one H200."]}